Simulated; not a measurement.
{"formula": "C6H9N5Pd", "space_group": "P-1", "property": "spin–orbit splittings at the band edges", "method": {"name": "r²SCAN with spin–orbit coupling", "program": "dft", "known_error": "In our tests on 11 semiconductors with no atom heavier than tellurium, r²SCAN's split-off energies were typically 5% under the measured ones (in Carrier and Wei, arXiv:cond-mat/0403409), while its gaps are usually too narrow, and its spin splittings have had only one test against measurement (Sakano et al., arXiv:1205.3005)."}, "notes": ["The bands, and so the gap, were made self-consistent with spin–orbit coupling, with no atom moved.", "The crystal has an inversion, which with time reversal keeps every level twofold, so no band's spins are split.", "Coordinates of k are in the reciprocal axes of the conventional cell.", "The remaining notes are on the crystal's structure and ground state.", "In a crystal of molecules, the gap in r²SCAN+rVV10 was typically 35 to 45% narrower than by G₀W₀ in our tests."], "values": {"r²SCAN_gap_without_the_coupling_eV": 3.4, "r²SCAN_gap_with_the_coupling_eV": 3.37, "valence_top_at": "zone-boundary point k = (0, 0.5, 0)", "conduction_bottom_at": "Γ", "valence_spin_splitting_meV": 0, "valence_spin_splitting_coefficient_α_eV_Å": 0, "conduction_spin_splitting_meV": 0, "conduction_spin_splitting_coefficient_α_eV_Å": 0}, "structure": {"cell": {"a": 6.67, "b": 7.234, "c": 8.708, "alpha": 81.45, "beta": 85.28, "gamma": 74.02}, "sites": [["Pd", "2i", 0.2414, 0.0328, 0.0521], ["C", "2i", 0.1409, 0.2304, 0.5582], ["C", "2i", 0.186, 0.28, 0.1328], ["C", "2i", 0.1937, 0.1039, 0.7087], ["C", "2i", 0.3067, 0.9006, 0.2608], ["C", "2i", 0.3089, 0.7588, 0.8152], ["C", "2i", 0.364, 0.5649, 0.7606], ["N", "2i", 0.15, 0.4317, 0.1749], ["N", "2i", 0.1622, 0.1733, 0.8388], ["N", "2i", 0.2789, 0.9111, 0.6983], ["N", "2i", 0.2926, 0.7812, 0.9603], ["N", "2i", 0.3389, 0.826, 0.3876], ["H", "2i", 0.0259, 0.3641, 0.5801], ["H", "2i", 0.0807, 0.1587, 0.4782], ["H", "2i", 0.08, 0.3161, 0.829], ["H", "2i", 0.2828, 0.2637, 0.5038], ["H", "2i", 0.257, 0.5614, 0.6736], ["H", "2i", 0.301, 0.6554, 0.0326], ["H", "2i", 0.3038, 0.8738, 0.5869], ["H", "2i", 0.3604, 0.4517, 0.8574], ["H", "2i", 0.5213, 0.5356, 0.7065]], "relaxed_in": "r²SCAN+rVV10", "starting_structure": "a measured one from the Crystallography Open Database"}, "ground_state": {"method": "r²SCAN+rVV10", "program": "dft", "energy_above_hull_meV_per_atom": 143, "magnetic_order": "none"}, "notes_on_the_results": {"notes": ["Without the coupling, neither edge is a threefold level that lies clear of the other bands, so no split-off energy is given.", "The remaining notes are on the crystal's structure and ground state.", "Its volume ends 5% smaller than in the measured structure from which it began. The calculation leaves out thermal and zero-point expansion."]}, "run_times": {"this_property": ["r²SCAN single point, 2 runs (42 atoms): 7 s (32 k-points) and 16 s (100 k-points) on 16 vCPUs (AMD EPYC).", "r²SCAN single point with band energies, 2 runs (42 atoms, 32 k-points): 13 s (bands at 37 k-points) and 16 s (bands at 114 k-points) on 16 vCPUs (AMD EPYC).", "r²SCAN+SOC single point with band energies (42 atoms, 32 k-points, with a search for the band edges over many further k-points): 38 s on 16 vCPUs (AMD EPYC).", "Together these used 24 vCPU-minutes."]}}